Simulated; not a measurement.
{"formula": "SrCaAg", "space_group": "Pnma", "property": "relaxed structure and formation energy", "method": {"name": "r²SCAN", "program": "dft", "known_error": "On alloys and other crystals with few anions or none in our tests, it missed measured formation enthalpies by 0.05 eV per atom and volumes by 1.5% on average. Its competing phases and elements may have used any of our builds. Put on one zero, their energies agreed within 0.13 meV per atom in nine of ten, but about one magnetic run in fifty ended in another state."}, "notes": ["A learned potential took the relaxation's first steps, and DFT finished it. No distortion of lower symmetry was looked for, except any that an order of spins or orbitals brings, so the crystal may be unstable against one.", "The hull is built from a list of measured and predicted phases of these elements, in the same method. Most of those were relaxed by a learned potential and then loosely by DFT, which in a few left the potential's cell as it was.", "In our tests the cohesive energies of 22 transition metals missed by 0.4 eV per atom on average, and a compound carries its elements' errors in proportion.", "The states at the Fermi level are averaged over about 0.1 eV.", "The formation energy is relative to fcc Sr (ferromagnetic in r²SCAN, unlike the real metal; the moments lower that metal by about 8 meV per Sr atom), fcc Ca and fcc Ag."], "structure": {"cell": {"a": 8.467, "b": 4.805, "c": 10.013}, "sites": [["Sr", "4c", 0.0258, 0.25, 0.1727], ["Ca", "4c", 0.1438, 0.25, 0.5639], ["Ag", "4c", 0.2693, 0.25, 0.8727]], "relaxed_in": "r²SCAN", "before_relaxation": {"source": "a guess, made by putting other elements into another crystal's structure, and relaxing or resizing it with learned potentials", "space_group": "Pnma", "cell": {"a": 8.356, "b": 4.859, "c": 9.894}, "sites": [["Sr", "4c", 0.0276, 0.25, 0.1724], ["Ca", "4c", 0.1432, 0.25, 0.5661], ["Ag", "4c", 0.265, 0.25, 0.8762]]}}, "values": {"formation_energy_eV_per_atom": -0.208, "energy_above_hull_meV_per_atom": 8, "cohesive_energy_eV_per_atom": 2.46, "band_gap_eV": 0.0, "states_at_fermi_level_per_eV_per_atom": 0.73, "unenhanced_sommerfeld_coefficient_mJ_per_K2_per_mol_of_atoms": 1.72, "density_g_per_cm3": 3.84, "volume_Å3_per_atom": 33.95, "magnetic_order": "none", "dimensions_of_bonding": 3, "is_polar": false, "nearest_neighbours_Å": {"Ca–Ag": 3.16, "Sr–Ag": 3.5}, "neighbours": {"Sr": "5 Ag (2 at 3.50, 2 at 3.58 and 1 at 3.64 Å), 6 Ca (4 at 3.85, 1 at 4.01 and 1 at 4.04 Å) and 2 Sr at 4.23 Å", "Ca": "4 Ag (2 at 3.16, 1 at 3.23 and 1 at 3.27 Å), 2 Ca at 3.65 Å and 6 Sr (4 at 3.85, 1 at 4.01 and 1 at 4.04 Å) [distorted cuboctahedron]", "Ag": "4 Ca (2 at 3.16, 1 at 3.23 and 1 at 3.27 Å) and 5 Sr (2 at 3.50, 2 at 3.58 and 1 at 3.64 Å)"}, "lowest_mixture_of_other_formulas": [{"formula": "Sr2Ca3Ag4", "space_group": "P2_1/c", "share_of_atoms": 0.545, "formation_energy_eV_per_atom": -0.283, "structure_is_from": "Alexandria"}, {"formula": "Ca5Ag3", "space_group": "I4/mcm", "share_of_atoms": 0.242, "formation_energy_eV_per_atom": -0.257, "structure_is_from": "the Materials Project"}, {"formula": "Sr", "share_of_atoms": 0.212}], "energy_above_that_mixture_meV_per_atom": 8}, "notes_on_the_results": {"notes": ["Another structure of this formula, one from Alexandria in space group C2/m, lies 4 meV per atom above the crystal, which counts as a tie, and its volume is about 5% larger.", "The relaxed crystal is itself among the listed phases, one built by analogy with a form of SrAgHg.", "No lower state came from starting with parallel spins. The first, coarse run had moments, which died in the relaxation."]}, "run_times": {"relaxation_and_ground_state": ["The learned potential PET-MAD, first guess at the structure, which DFT may not use (12 atoms): 9 s on 4 vCPUs (Intel Xeon).", "r²SCAN single point, 4 runs (12 atoms): from 20 s (90 k-points, light settings) to 63 s (24 k-points, spin-polarised) on 4 vCPUs (Intel Xeon), summing to 3.1 min.", "r²SCAN single point (12 atoms, 250 k-points): 25 s on 16 vCPUs (Intel Xeon).", "r²SCAN relaxation (12 atoms, 108 k-points, spin-polarised, 5 steps): 34 s on 16 vCPUs (AMD EPYC).", "r²SCAN single point with band energies (12 atoms, 108 k-points, bands at 129 k-points): 20 s on 16 vCPUs (AMD EPYC).", "Together these used 34 vCPU-minutes."]}}